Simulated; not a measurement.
{"material": "A free film of anatase (I4₁/amd) TiO2 with (101) faces, 6 layers of cations thick, in a 2×1 cell, at its crystal's own lattice, bare, doped with 1 × (2 Gd for Ti and 1 O vacancy) in the cell", "series": ["A free film of TiO2, 6 layers of cations thick, with 4 in each, at its crystal's own lattice, doped with 1 × (2 Gd for Ti and 1 O vacancy) in the cell. What changes is the phase and its face.", "A free film of anatase (I4₁/amd) TiO2 with (101) faces, 6 layers of cations thick, in a 2×1 cell, at its crystal's own lattice, bare, doped with 1 × (a dopant's neutral group) in the cell. What changes is the dopant."], "method": "Plane-wave PAW DFT in VASP 6.6.1, with static nuclei and a 600 eV cutoff, on a neutral periodic film of Ti22Gd2O47 with 14 Å of vacuum and a dipole correction. It was cut from the crystal's r²SCAN+rVV10 structure (indexed on a cell of 3.775, 3.775 and 9.530 Å at 90.0°, 90.0° and 90.0°), with a face of 7.549 × 5.462 Å at 69.8°. The 4f shell of Gd is held in the core. Energies are on a 1×3 k-mesh that is shifted off Γ. Levels are on a 2×2 one with Γ, which can miss a band's edge, and so are HSE06's energies, as differences from r²SCAN+rVV10's. One-shot HSE06 is HSE06's energy and levels on r²SCAN+rVV10's orbitals, without self-consistency. There is no vibrational energy, substrate or electrode. The cell has 24 cation sites, 4 in each layer, so the dopants aren't dilute. At each depth the learned potential PET-MAD, with an electrostatic term of ours, searched their sites and surroundings, from the undoped film's r²SCAN+rVV10 structure. The dopants stay in the named layers of cations, or for an anion beside them, and anything that only balances their charge may lie about a layer further. The middle is only 2 layers under a face's, so it isn't the bulk. It is both central layers, which dopants may share, so the sign of the vacuum's step there can depend on which the search took. r²SCAN+rVV10 relaxed the lowest few, with every atom free and steps from PET-MAD, and the other functionals' values are single points on the lowest that keeps the phase, or failing that the lowest. For the solution energy the undoped film takes up 2 cations of bixbyite Gd2O3 and gives off 2 cations of rutile TiO2. By our own mark, a doped film keeps its phase if the bonds of the half of its cations that lie furthest from the dopants are, as vectors, within 0.16 Å of the undoped film's on average.", "known_errors": ["r²SCAN+rVV10's segregation energies, against 4 estimated from annealed surfaces (Y in ZrO2 and Al2O3, Ca in MgO and Mg in Al2O3): 143% off on average (our mark is 50%), and 3 are too large in size; 4 of 4 have the right sign. This missed our marks. Their trends across dopants, and the solution energies, are unchecked.", "The crystals' ionisation energies in HSE06, one-shot or self-consistent, against 9 from photoemission on oxides and GaN: 7% off on average (our mark is 10%), and 3 are too large in size; the changes between them are 71% off (mark 50%), and 24 of 27 go the right way. This missed our marks.", "A search with twice the effort, from another seed, found a lower form, by over 0.05 eV a cell, in 3 of 35 of the dopants' depths that keep their phase. The largest gain was 1.05 eV a cell, or 70% of their mean solution energy.", "In PBEsol, Quantum ESPRESSO's energies for each area differ from VASP's by 1.1% on average, in 82 of our bare films.", "On average over the 83 of our bare TiO2 films that had both, one-shot HSE06 differs from self-consistent HSE06 by 1.2% in the energy for each area, -0.04 eV (-0.4%) in the ionisation energy and +0.40 eV (+10.1%) in the gap.", "All these functionals put the anatase, brookite and α-PbO₂-type crystals under rutile, but calorimetry has the first two 27 and 7 meV per cation over it (Ranade et al., 2002), so comparisons of TiO2's phases are biased against rutile.", "A dopant's own empty level may be further off. One-shot gaps are wider than self-consistent ones by 10% in TiO2, 32% in CeO2, and within 5% of them in our other compounds that had both.", "A doped film often has several nearly tied forms, and which is lowest can change the vacuum's step by 1 eV, or as much as its whole size."], "thickness_at_the_crystal's_density_nm": 2.11, "segregation_energy_eV_per_Gd": {"about": "The film's energy with the dopants there, over that with them in its middle.", "in the top layer": {"r²SCAN+rVV10": -0.37, "r²SCAN": -0.326, "PBEsol": -0.261, "LDA": -0.387, "one-shot HSE06": -0.353, "methods_agree_on_the_sign": "yes"}, "in the second layer": {"r²SCAN+rVV10": -0.218, "r²SCAN": -0.207, "PBEsol": -0.181, "LDA": -0.193, "one-shot HSE06": -0.21, "methods_agree_on_the_sign": "yes"}}, "about_the_edges": "Against the vacuum beside each face. The film's own edges are its last filled and first empty levels, wherever in the film they lie.", "the_undoped_film's_own_edges_eV": {"r²SCAN+rVV10": {"top": {"ionisation_energy": 7.69, "electron_affinity": 5.09}, "bottom": {"ionisation_energy": 7.7, "electron_affinity": 5.1}, "gap": 2.6}, "one-shot HSE06": {"top": {"ionisation_energy": 8.38, "electron_affinity": 4.27}, "bottom": {"ionisation_energy": 8.39, "electron_affinity": 4.28}, "gap": 4.11}}, "about_the_sites": "Coordinations are Hoppe's effective ones, with their weighted bond lengths, and charges are Bader's. A vacancy's place is the undoped film's O site that is left over when the others are paired with the doped film's anions. Those often move so that two or more sites share the vacancy, and another of them, a few Å away, could then as well have been given.", "with_the_dopants": {"in the top layer": {"search": "PET-MAD relaxed 802 starts, of which 0 left the phase, and r²SCAN+rVV10 relaxed 3. Of PET-MAD's starts, 6 came from the forms that like dopants or hosts take. The others ended +0.03 and +0.03 eV from this one.", "r²SCAN+rVV10_change_in_the_bonds_far_from_them_A": 0.02, "that_change_in_each_layer_from_the_top_A": [0.88, 0.16, 0.06, 0.03, 0.01, 0.01], "solution_energy_eV_per_Gd": {"r²SCAN+rVV10": 0.582, "r²SCAN": 0.617, "PBEsol": 0.678, "LDA": 0.68, "one-shot HSE06": 0.691, "methods_agree_on_the_sign": "yes"}, "change_from_the_undoped_film_in_the_top's_vacuum_over_the_bottom's_eV": {"r²SCAN+rVV10": -1.33, "r²SCAN": -1.34, "PBEsol": -1.3, "LDA": -1.29}, "the_film's_own_edges_eV": {"r²SCAN+rVV10": {"top": {"ionisation_energy": 6.35, "electron_affinity": 3.71}, "bottom": {"ionisation_energy": 7.69, "electron_affinity": 5.06}, "gap": 2.64}, "one-shot HSE06": {"top": {"ionisation_energy": 7.05, "electron_affinity": 2.89}, "bottom": {"ionisation_energy": 8.39, "electron_affinity": 4.24}, "gap": 4.15}}, "r²SCAN+rVV10_sites": [{"what": "Gd", "depth_under_the_top_layer_A": 0.36, "coordination": 5.5, "bond_A": 2.273, "bader_charge_e": 2.12}, {"what": "Gd", "depth_under_the_top_layer_A": -0.53, "distances_to_those_before_A": [3.77], "coordination": 4.3, "bond_A": 2.232, "bader_charge_e": 2.13}, {"what": "O vacancy", "depth_under_the_top_layer_A": -1.01, "distances_to_those_before_A": [4.2, 0.57]}]}, "in the second layer": {"search": "PET-MAD relaxed 802 starts, of which 0 left the phase, and r²SCAN+rVV10 relaxed 2. Of PET-MAD's starts, 6 came from the forms that like dopants or hosts take. The others ended +0.17 eV from this one.", "r²SCAN+rVV10_change_in_the_bonds_far_from_them_A": 0.04, "that_change_in_each_layer_from_the_top_A": [0.42, 0.79, 0.28, 0.07, 0.03, 0.01], "solution_energy_eV_per_Gd": {"r²SCAN+rVV10": 0.734, "r²SCAN": 0.736, "PBEsol": 0.757, "LDA": 0.874, "one-shot HSE06": 0.834, "methods_agree_on_the_sign": "yes"}, "change_from_the_undoped_film_in_the_top's_vacuum_over_the_bottom's_eV": {"r²SCAN+rVV10": -0.49, "r²SCAN": -0.49, "PBEsol": -0.47, "LDA": -0.46}, "the_film's_own_edges_eV": {"r²SCAN+rVV10": {"top": {"ionisation_energy": 7.2, "electron_affinity": 4.45}, "bottom": {"ionisation_energy": 7.7, "electron_affinity": 4.95}, "gap": 2.75}, "one-shot HSE06": {"top": {"ionisation_energy": 7.89, "electron_affinity": 3.62}, "bottom": {"ionisation_energy": 8.39, "electron_affinity": 4.12}, "gap": 4.27}}, "r²SCAN+rVV10_sites": [{"what": "Gd", "depth_under_the_top_layer_A": 4.3, "coordination": 6.3, "bond_A": 2.311, "bader_charge_e": 2.16}, {"what": "Gd", "depth_under_the_top_layer_A": 3.24, "distances_to_those_before_A": [3.53], "coordination": 4.9, "bond_A": 2.247, "bader_charge_e": 2.15}, {"what": "O vacancy", "depth_under_the_top_layer_A": 2.67, "distances_to_those_before_A": [4.11, 0.7]}]}, "in the middle": {"search": "PET-MAD relaxed 898 starts, of which 8 left the phase, and r²SCAN+rVV10 relaxed 3. Of PET-MAD's starts, 6 came from the forms that like dopants or hosts take. The others ended +0.32 and +0.69 eV from this one.", "r²SCAN+rVV10_change_in_the_bonds_far_from_them_A": 0.06, "that_change_in_each_layer_from_the_top_A": [0.07, 0.31, 0.78, 0.27, 0.07, 0.03], "solution_energy_eV_per_Gd": {"r²SCAN+rVV10": 0.952, "r²SCAN": 0.943, "PBEsol": 0.939, "LDA": 1.067, "one-shot HSE06": 1.044, "methods_agree_on_the_sign": "yes"}, "change_from_the_undoped_film_in_the_top's_vacuum_over_the_bottom's_eV": {"r²SCAN+rVV10": -0.26, "r²SCAN": -0.26, "PBEsol": -0.24, "LDA": -0.24}, "the_film's_own_edges_eV": {"r²SCAN+rVV10": {"top": {"ionisation_energy": 7.44, "electron_affinity": 4.68}, "bottom": {"ionisation_energy": 7.71, "electron_affinity": 4.94}, "gap": 2.77}, "one-shot HSE06": {"top": {"ionisation_energy": 8.14, "electron_affinity": 3.83}, "bottom": {"ionisation_energy": 8.4, "electron_affinity": 4.09}, "gap": 4.31}}, "r²SCAN+rVV10_sites": [{"what": "Gd", "depth_under_the_top_layer_A": 6.79, "coordination": 4.9, "bond_A": 2.24, "bader_charge_e": 2.14}, {"what": "Gd", "depth_under_the_top_layer_A": 7.84, "distances_to_those_before_A": [3.52], "coordination": 6.2, "bond_A": 2.305, "bader_charge_e": 2.16}, {"what": "O vacancy", "depth_under_the_top_layer_A": 6.13, "distances_to_those_before_A": [0.9, 4.18]}]}}, "r²SCAN+rVV10_structure_with_the_dopants_in_the_top_layer": {"cell_A": [[7.549, 0.0, 0.0], [1.887, 5.125, 0.0], [0.0, 0.0, 34.2]], "fractional_positions": {"O": "0.6744 0.3589 0.7959; 0.0225 0.0160 0.7781; 0.5225 0.9822 0.7774; 0.9171 0.6503 0.7534; 0.3089 0.5693 0.7506; 0.7353 0.1598 0.7211; 0.1994 0.0679 0.7143; 0.1032 0.6013 0.6824; 0.5885 0.5914 0.6805; 0.4563 0.1533 0.6620; 0.9516 0.1621 0.6567; 0.7743 0.8744 0.6396; 0.2723 0.8893 0.6362; 0.1364 0.4378 0.6144; 0.6313 0.4327 0.6139; 0.5351 0.8544 0.5790; 0.0249 0.8545 0.5788; 0.8884 0.4199 0.5542; 0.3874 0.4220 0.5538; 0.2098 0.1334 0.5371; 0.7089 0.1375 0.5360; 0.5671 0.7033 0.5108; 0.0676 0.7022 0.5108; 0.4602 0.1270 0.4768; 0.9628 0.1269 0.4768; 0.8190 0.6965 0.4509; 0.3191 0.6963 0.4508; 0.6414 0.4071 0.4344; 0.1411 0.4082 0.4341; 0.4983 0.9802 0.4081; 0.9978 0.9804 0.4080; 0.3918 0.4070 0.3748; 0.8910 0.4070 0.3747; 0.2481 0.9803 0.3482; 0.7481 0.9803 0.3482; 0.0710 0.6888 0.3322; 0.5709 0.6890 0.3321; 0.4259 0.2686 0.3051; 0.9261 0.2685 0.3051; 0.3162 0.7070 0.2733; 0.8164 0.7069 0.2733; 0.6749 0.2725 0.2451; 0.1749 0.2725 0.2451; 0.4957 0.9893 0.2231; 0.9956 0.9893 0.2230; 0.3488 0.5772 0.2041; 0.8486 0.5772 0.2041", "Ti": "0.7534 0.0599 0.7730; 0.0956 0.7922 0.7317; 0.6853 0.2389 0.6632; 0.1868 0.2330 0.6625; 0.5434 0.7985 0.6347; 0.0414 0.8014 0.6338; 0.6198 0.4937 0.5583; 0.1200 0.4932 0.5580; 0.4786 0.0601 0.5325; 0.9775 0.0614 0.5321; 0.5510 0.7680 0.4548; 0.0514 0.7677 0.4546; 0.4103 0.3316 0.4307; 0.9099 0.3324 0.4306; 0.4802 0.0517 0.3511; 0.9803 0.0517 0.3510; 0.3409 0.6095 0.3296; 0.8407 0.6097 0.3295; 0.4062 0.3472 0.2455; 0.9062 0.3471 0.2455; 0.2706 0.8894 0.2292; 0.7706 0.8894 0.2292", "Gd": "0.2184 0.2365 0.7705; 0.6125 0.6130 0.7445"}}, "run_times": ["a crystal's r²SCAN+rVV10 relaxation in VASP, with steps from PET-MAD, 2 runs (6 atoms): 218 to 370 s each on 8 vCPUs (AMD EPYC, Intel Xeon).", "a search of the faces with the learned potential PET-MAD, 4 runs (36 to 72 atoms): 168 to 471 s each on 16 vCPUs (AMD EPYC, Intel Xeon).", "a film's r²SCAN+rVV10 relaxation in VASP, with steps from PET-MAD (36 atoms): 1,035 s on 16 vCPUs (AMD EPYC).", "a film's r²SCAN+rVV10 relaxation in VASP, with steps from PET-MAD, 10 runs (71 to 72 atoms): 1,272 to 2,896 s each on 32 vCPUs (AMD EPYC, Intel Xeon).", "a search of the dopants' sites with the learned potential PET-MAD, 12 runs (71 atoms): 293 to 1,868 s each on 32 vCPUs (AMD EPYC, Intel Xeon).", "a search of the dopants' sites with the learned potential PET-MAD, 6 runs (71 atoms): 33 to 100 s each on 8 vCPUs (AMD EPYC, Intel Xeon).", "a film's single points in VASP, in r²SCAN+rVV10, r²SCAN, PBEsol and the LDA, with Bader's charges by critic2, 4 runs (71 to 72 atoms): 1,763 to 2,102 s each on 32 vCPUs (AMD EPYC).", "a film's one-shot HSE06 single point in VASP, after one in r²SCAN+rVV10, 3 runs (71 atoms): 2,123 to 3,137 s each on 16 vCPUs (AMD EPYC, Intel Xeon).", "a film's one-shot HSE06 single point in VASP, after one in r²SCAN+rVV10 (72 atoms): 1,336 s on 32 vCPUs (AMD EPYC).", "a crystal's single points in VASP, in r²SCAN+rVV10, r²SCAN, PBEsol and the LDA, with Bader's charges by critic2, 2 runs (6 to 12 atoms): 170 to 192 s each on 8 vCPUs (AMD EPYC).", "a crystal's one-shot HSE06 single point in VASP, after one in r²SCAN+rVV10, 2 runs (6 to 12 atoms): 230 to 351 s each on 8 vCPUs (AMD EPYC, Intel Xeon).", "a crystal's r²SCAN+rVV10 relaxation in VASP, with steps from PET-MAD (40 atoms): 1,020 s on 32 vCPUs (Intel Xeon).", "a crystal's single points in VASP, in r²SCAN+rVV10, r²SCAN, PBEsol and the LDA, with Bader's charges by critic2 (40 atoms): 700 s on 32 vCPUs (AMD EPYC).", "a crystal's one-shot HSE06 single point in VASP, after one in r²SCAN+rVV10 (40 atoms): 790 s on 16 vCPUs (AMD EPYC)."]}